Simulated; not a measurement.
{"formula": "ZrNiGa2", "space_group": "I4mm", "property": "a calculation that gave no result", "of": {"calculation": "the Boltzmann equation for a metal", "settings": {"spin-orbit": false, "functional": "PBEsol"}}, "method": {"name": "An attempt at harmonic phonons and their coupling to the electrons by linear response in PBEsol, without spin–orbit coupling, and then at the Boltzmann equation", "program": "dft"}, "notes": ["The remaining notes are on the crystal's structure and ground state.", "A real form can lie above another if it is made at high pressure or temperature. DFT can also misrank two forms, as r²SCAN puts rutile above anatase, and hcp Co above bcc."], "caution": "The crystal's structure or ground state is in some doubt; see the notes after the results.", "structure": {"cell": {"a": 12.297, "c": 8.072}, "sites": [["Zr", "2a", 0, 0, 0], ["Zr", "2a", 0, 0, 0.438], ["Zr", "8c", 0.2033, 0.2033, 0.569], ["Zr", "8d", 0.2864, 0, 0.0604], ["Ni", "4b", 0, 0.5, 0.3314], ["Ni", "8c", 0.1626, 0.1626, 0.9039], ["Ni", "8d", 0.2175, 0, 0.4162], ["Ga", "8c", 0.1343, 0.1343, 0.2215], ["Ga", "8d", 0.1586, 0, 0.728], ["Ga", "8d", 0.3824, 0, 0.5799], ["Ga", "16e", 0.1407, 0.3522, 0.3171]], "relaxed_in": "r²SCAN", "starting_structure": "a calculated one from the Materials Project"}, "ground_state": {"method": "r²SCAN", "program": "dft", "energy_above_hull_meV_per_atom": 13, "magnetic_order": "none"}, "notes_on_the_results": {"notes": ["It was stopped before it finished. It's in PBEsol since the DFT code's linear response in r²SCAN could have outlasted the time that we give a run.", "The remaining notes are on the crystal's structure and ground state.", "The crystal lies 13 meV per atom above another structure of this formula, one from Alexandria in space group Cmcm."]}, "run_times": {"this_calculation": ["PBEsol single point (40 atoms, 3×3×3 k-mesh): 27 s on 4 vCPUs (AMD EPYC).", "PBEsol single point (40 atoms, 160 k-points): 38 s on 16 vCPUs (AMD EPYC).", "PBEsol relaxation (40 atoms, 81 k-points, 5 steps): 26 s on 16 vCPUs (AMD EPYC).", "PBEsol DFPT electron–phonon coupling with its ground state, Boltzmann resistivity and Eliashberg equations, unfinished (40 atoms, 81 k-points, 3-point q-mesh): 20 h on 60 vCPUs (Intel Xeon).", "Together these used 1200 vCPU-hours."]}}